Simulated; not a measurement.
{"formula": "AgTe2O6", "space_group": "P-31m", "property": "optical response and colour of a metal", "method": {"name": "r²SCAN", "program": "dft", "known_error": "In our tests on 21 metals, its reflectance near 633 nm missed the measured one by 4 percentage points in the median, but by 19 to 28 in copper, TiN and AuAl₂, and in an earlier test by 38 in VN."}, "notes": ["The spectrum is that of independent particles, without local fields or spin–orbit coupling. The free electrons' damping isn't calculated, but taken as 0.1 eV. The transitions between bands are smeared by 0.1 eV, and their lifetimes, which would smooth peaks and dips, are left out.", "A reflectance is a flat surface's at normal incidence, and the colour is that of its mirror reflection in daylight. They and ε are means over polarisations. The film is free-standing and has that mean ε, and the sunlight is AM1.5G. The sphere is far smaller than the wavelength, and a value for a range is a mean over photon energy.", "The lowest plasmon is taken as the first energy at which ε₁ rises through zero with an ε₂ under 2, or under 5 if that zero is sharp. The strongest peak of energy loss can lie far higher."], "values": {"unscreened_plasma_energy_of_free_electrons_eV": 2.38, "least_unscreened_plasma_energy_over_polarisations_eV": 1.02, "polarisation_of_plasmon_and_onset": "across c", "lowest_plasmon_eV": 1.32, "interband_onset_eV": 1.05, "width_of_clear_window_above_plasmon_eV": 0.5, "reflectance_percent": {"450 nm": 16, "550 nm": 10, "633 nm": 12, "650 nm": 12}, "permittivity_at_633_nm": {"ε1": 3.5, "ε2": 1.8}, "interband_ε2": {"0.5 eV": 0.0, "0.75 eV": 0.01, "1 eV": 0.51, "1.25 eV": 0.53, "1.5 eV": 0.19, "2 eV": 1.6, "3 eV": 2.3, "5 eV": 1.4}, "colour_CIELAB": {"L*": 39, "a*": 6, "b*": -12, "C*": 14}, "sunlight_absorbed_by_an_opaque_piece_percent": 79, "daylight_through_a_10_nm_film_percent": 87, "width_of_hyperbolic_range_eV": 0.55, "absorption_of_a_small_sphere_in_water_um2_per_um3": {"400 to 700 nm": 7.0, "700 to 1350 nm": 11}, "mean_interband_ε2_from_800_to_2500_nm": 0.28}, "structure": {"cell": {"a": 5.396, "c": 5.09}, "sites": [["Ag", "1a", 0, 0, 0], ["Te", "2d", "1/3", "2/3", 0.5], ["O", "6k", 0.3781, 0, 0.2886]], "relaxed_in": "r²SCAN", "starting_structure": "a calculated one from the Alexandria database"}, "ground_state": {"method": "r²SCAN", "program": "dft", "energy_above_hull_meV_per_atom": 90, "magnetic_order": "none"}, "notes_on_the_results": {"notes": ["The free electrons' plasma energy is 2.38 eV (2.8 across c and 1.0 along c). The plasmon is given for light polarised across c, where the crystal conducts best. With the transitions between bands, the lowest plasmon lies at 1.32 eV, where that polarisation's ε₁ rises through zero and ε₂, with the free electrons' part, is 0.91. By axis, the lowest plasmons are: 1.32 eV across c and 0.46 eV along c.", "Up to 8 eV, the mean ε₂ of the transitions between bands has 5 peaks, of which the lowest in energy and the most prominent are 0.75 at 1.1 eV, 1.7 at 2.0 eV, 2.5 at 2.9 eV and 2.3 at 5.6 eV. For light polarised across c, the ε₂ of the transitions between bands first reaches 1 at 1.05 eV. It stays under 1 from the plasmon up to 1.83 eV, which is a clear window of 0.50 eV.", "At 633 nm, depending on the polarisation, it reflects 9% across c and 18% along c, a contrast of 9 points.", "Between 0.5 and 5 eV, a small sphere of it in water absorbs with its most prominent peak at 0.93 eV, where its cross-section for each volume is 49 μm² per μm³ and ε is −3.5 + 1.4i for the polarisation that absorbs most. The sphere's plasmon needs ε₁ near −3.5 and a small ε₂.", "From 0.51 eV to 1.06 eV the crystal is hyperbolic: ε₁ is negative for one polarisation and positive for another, and in both larger in size than ε₂. The loss matters least at 0.70 eV, where ε is −11 + 2.3i across c and 2.7 + 0.30i along c. Its lower end is set by the positive ε₁, and just beyond it ε is 0.70 + 0.80i along c. Its upper end is set by the negative ε₁, and just beyond it ε is −1.7 + 1.7i across c."]}, "run_times": {"this_property": ["r²SCAN single point with independent-particle optics (9 atoms, 576 k-points, 84 bands, k·p interpolation between the k-points): 45 s on 4 vCPUs (AMD EPYC)."]}}